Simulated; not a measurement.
{"formula": "Ca5Ge2As", "space_group": "I4/mcm", "property": "electric field gradients and quadrupole couplings", "method": {"name": "r²SCAN", "program": "dft", "known_error": "In our tests on 74 crystals, none a known magnet or with a U, 83 quadrupole couplings lay typically 10% from the measured ones, but small ones can be far off, and in four salts with nearly degenerate d orbitals Fe's Mössbauer splittings were mostly 1.6 to 3 times too large."}, "notes": ["The gradients are for atoms at rest. Vzz is the tensor's principal value of largest size. A coupling is the size of eQVzz/h, for the isotope's tabulated quadrupole moment Q (Stone, IAEA, INDC(NDS)-0833, 2021). A site's number counts its element's sites in the structure's order.", "The gradients are those of the magnetic state, whose order, uneven filling of the orbitals or slight distortion can give a site a gradient or an asymmetry that the structure's symmetry forbids. Where it makes a site's atoms differ, the largest is given. An NQR line leaves out the hyperfine field of that order, which would split it.", "The remaining notes are on the crystal's structure and ground state.", "r²SCAN can choose the wrong magnetic order, or give one to a crystal that really has none."], "structure": {"cell": {"a": 7.681, "c": 14.415}, "sites": [["Ca", "4c", 0, 0, 0], ["Ca", "16l", 0.1712, 0.6712, 0.1436], ["Ge", "8h", 0.3802, 0.8802, 0], ["As", "4a", 0, 0, 0.25]], "relaxed_in": "r²SCAN", "starting_structure": "a calculated one from the Alexandria database"}, "values": {"sites": {"Ca1": {"Vzz_1e21_V_per_m2": 5.64, "asymmetry": 0.0, "isotope": "43Ca", "quadrupole_coupling_size_MHz": 5.56, "highest_NQR_line_MHz": 1.19}, "Ca2": {"Vzz_1e21_V_per_m2": 0.69, "asymmetry": 0.3, "isotope": "43Ca", "quadrupole_coupling_size_MHz": 0.679, "highest_NQR_line_MHz": 0.144}, "Ge": {"Vzz_1e21_V_per_m2": 13.1, "asymmetry": 0.3, "isotope": "73Ge", "quadrupole_coupling_size_MHz": 62.2, "highest_NQR_line_MHz": 10.3}, "As": {"Vzz_1e21_V_per_m2": 1.46, "asymmetry": 0.17, "Vzz_axis": "along c (towards a neighbouring Ca)", "isotope": "75As", "quadrupole_coupling_size_MHz": 11.0, "highest_NQR_line_MHz": 5.51}}}, "ground_state": {"method": "r²SCAN", "program": "dft", "energy_above_hull_meV_per_atom": 17, "magnetic_order": "antiferromagnetic"}, "notes_on_the_results": {"notes": ["By Löwdin's projections, As's p orbital along the axis of Vzz holds 1.41 electrons, and the two across it 1.43 each on average. These counts move charge from anions to cations, so they compare only between sites with like neighbours, and to about 0.03 electron. In our tests an imbalance of under 0.2 electron followed the gradient poorly.", "The remaining notes are on the crystal's structure and ground state.", "Each spin is spread over several atoms or lies between them. The spin density's absolute value adds up to 0.84 μB per formula unit, and the moments within atomic spheres, without their signs, to 0.16. The state that counts as parallel spins has a net moment of 0.97 μB per formula unit."]}, "run_times": {"this_property": ["r²SCAN single point with electric field gradients (32 atoms, 128 k-points, spin-polarised): 2.8 min on 16 vCPUs (Intel Xeon).", "r²SCAN single point (32 atoms, 128 k-points, spin-polarised): 2.1 min on 16 vCPUs (Intel Xeon).", "Together these used 79 vCPU-minutes."]}}